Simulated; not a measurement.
{"formula": "Na2PdS2", "space_group": "Cmc2_1", "property": "relaxed structure and formation energy", "method": {"name": "r²SCAN", "program": "dft", "known_error": "On compounds other than oxides and halides in our tests, it missed measured formation enthalpies by 0.06 eV per atom and volumes by 1.6% on average. Its competing phases and elements may have used any of our builds. Put on one zero, their energies agreed within 0.13 meV per atom in nine of ten, but about one magnetic run in fifty ended in another state."}, "notes": ["A learned potential took the relaxation's first steps, and DFT finished it. No distortion of lower symmetry was looked for, except any that an order of spins or orbitals brings, so the crystal may be unstable against one.", "The hull is built from a list of measured and predicted phases of these elements, in the same method. Most of those were relaxed by a learned potential and then loosely by DFT, which in a few left the potential's cell as it was.", "In our tests the cohesive energies of 22 transition metals missed by 0.4 eV per atom on average, and a compound carries its elements' errors in proportion.", "A label such as Na1 counts that element's sites, in the structure's order.", "The gap in r²SCAN is typically 20 to 30% too narrow, by our tests."], "structure": {"cell": {"a": 3.552, "b": 10.323, "c": 10.87}, "sites": [["Na", "4a", 0, 0.068, 0], ["Na", "4a", 0, 0.3268, 0.2103], ["Pd", "4a", 0, 0.366, 0.8742], ["S", "4a", 0, 0.046, 0.2574], ["S", "4a", 0, 0.2202, 0.4932]], "relaxed_in": "r²SCAN", "before_relaxation": {"source": "a calculated one from the Materials Project", "space_group": "Cmc2_1", "cell": {"a": 3.555, "b": 10.286, "c": 10.857}, "sites": [["Na", "4a", 0, 0.0682, 0], ["Na", "4a", 0, 0.3274, 0.2117], ["Pd", "4a", 0, 0.3661, 0.8757], ["S", "4a", 0, 0.0466, 0.2582], ["S", "4a", 0, 0.2196, 0.4951]]}}, "values": {"formation_energy_eV_per_atom": -0.996, "energy_above_hull_meV_per_atom": 0, "cohesive_energy_eV_per_atom": 3.43, "band_gap_eV": 1.19, "gap_is_direct": false, "least_direct_gap_eV": 1.67, "density_g_per_cm3": 3.61, "volume_Å3_per_atom": 19.93, "magnetic_order": "none", "dimensions_of_bonding": 3, "is_polar": true, "nearest_neighbours_Å": {"Pd–S": 2.36, "Na–S": 2.81}, "neighbours": {"Na1": "5 S at 2.81 to 2.98 Å and 2 Pd at 3.06 Å", "Na2": "6 S at 2.92 to 3.27 Å and 2 Pd at 3.21 Å [distorted NaS₆ trigonal prism]", "Pd": "4 S (2 at 2.36 and 2 at 2.37 Å) and 2 Na at 3.06 Å [PdS₄ square, angles 83 to 97°]", "S1": "2 Pd at 2.36 Å (97° apart) and 5 Na at 2.81 to 2.94 Å", "S2": "2 Pd at 2.37 Å (97° apart) and 6 Na at 2.82 to 3.27 Å"}, "shortest_distances_of_other_pairs_Å": {"Na–Na": 3.52, "Pd–Pd": 3.55}, "lowest_mixture_of_other_formulas": [{"formula": "Na2Pd3S4", "space_group": "Immm", "share_of_atoms": 0.6, "formation_energy_eV_per_atom": -0.769, "structure_is_from": "our own calculations"}, {"formula": "Na2S", "space_group": "Fm-3m", "share_of_atoms": 0.4, "formation_energy_eV_per_atom": -1.274, "structure_is_from": "the Materials Project"}], "energy_above_that_mixture_meV_per_atom": -25}, "notes_on_the_results": {"notes": ["Through its 5 S, Na1 shares a face with 1 Na, edges with 5 Na and 3 Pd, and corners with 10 Na (Na–S–Na 78 to 161°) and 4 Pd. Through its 6 S, Na2 shares a face with 1 Na, edges with 7 Na and 4 Pd, and corners with 10 Na (Na–S–Na 119 to 143°) and 4 Pd. Through its 4 S, Pd shares edges with 7 Na and 2 Pd, and corners with 8 Na.", "The formation energy is relative to bcc Na, fcc Pd (ferromagnetic in r²SCAN, unlike the real metal; the moments lower that metal by about 10 meV per Pd atom) and orthorhombic S₈.", "An estimate puts this formula's other structure higher. It rests on a stored DFT result in the DFT code's r²SCAN+rVV10, shifted by a fit to the scale of the DFT code's r²SCAN. Only the shift depends on a structure that a learned potential relaxed. The nearest is in space group Immm, and is estimated to lie about 20 meV per atom higher.", "The relaxed crystal is itself among the listed phases, one from the Materials Project, and the Materials Project or the COD lists a sample in its space group.", "No moments survive from a start with parallel spins.", "The band gap is indirect, from the zone-boundary point k = (0, 1, 0) to a point near k = (0.25, 0.09, 0). The least direct gap lies at a point near k = (0.22, 0.17, 0). Here k is in the reciprocal axes of the conventional cell."]}, "run_times": {"relaxation_and_ground_state": ["r²SCAN single point, 2 runs (10 atoms): 16 s (192 k-points) and 17 s (81 k-points, spin-polarised) on 4 vCPUs (AMD EPYC).", "r²SCAN relaxation (10 atoms, 81 k-points, 5 steps): 17 s on 4 vCPUs (AMD EPYC).", "r²SCAN single point with band energies, 3 runs (10 atoms, 81 k-points): from 12 s (bands at 20 k-points) to 21 s (bands at 82 k-points) on 4 vCPUs (AMD EPYC), summing to 46 s.", "Together these used 6.4 vCPU-minutes."]}}